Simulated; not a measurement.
{"formula": "HfNbZn", "space_group": "Amm2", "property": "Bader charges", "method": {"name": "r²SCAN, with Bader's analysis of the density", "program": "our DFT code", "known_error": "In our tests on over 100 crystals, our DFT code's and VASP's mean charges of an element differed by 0.01 e in the median, and by about 0.3 e at most, in perchlorates, where our DFT code's match a calculation with all the electrons."}, "notes": ["Sites are numbered by element in the order of the structure's list, and are given only where an element's atoms differ by 0.05 e or more.", "A Bader charge is not an oxidation state: in a salt it's usually smaller, and in an alloy it also counts how the atoms share the space.", "Our own script averages the atoms' charges, and gives any maximum of the density on a bond between two like atoms of a non-metal or metalloid to those atoms.", "Electrons between the atoms, as in an electride, count as an atom's unless the density has a maximum there.", "The values leave out spin–orbit coupling."], "values": {"mean_charges_e": {"Hf": 0.96, "Nb": -0.05, "Zn": -0.91}, "charges_of_unlike_sites_e": {"Hf1": 0.99, "Hf2": 0.93, "Nb1": 0.3, "Nb2": -0.4, "Zn1": -0.83, "Zn2": -1.0}, "mean_basin_volumes_Å3": {"Hf": 16.4, "Nb": 19.1, "Zn": 18.1}}, "structure": {"cell": {"a": 3.572, "b": 4.504, "c": 13.341}, "sites": [["Hf", "2a", 0, 0, 0], ["Hf", "2a", 0, 0, 0.3303], ["Nb", "2a", 0, 0, 0.6619], ["Nb", "2b", 0.5, 0, 0.8211], ["Zn", "2b", 0.5, 0, 0.1681], ["Zn", "2b", 0.5, 0, 0.4953]], "relaxed_in": "r²SCAN", "starting_structure": "a calculated one from the Alexandria database"}, "ground_state": {"method": "r²SCAN", "program": "our DFT code", "energy_above_hull_meV_per_atom": 82, "magnetic_order": "none"}, "run_times": {"this_property": ["Our DFT code, r²SCAN single point with Bader charges (6 atoms, 864 k-points): 69 s on 4 vCPUs (Intel Xeon)."]}}